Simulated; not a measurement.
{"formula": "Fe2Ni9Ga", "space_group": "P4/mmm", "property": "magnetic ground state among collinear orders", "method": {"name": "r²SCAN", "program": "dft", "known_error": "On metals of V to Ni other than oxides and halides in our tests, it told rightly whether a magnet has a net moment or is an antiferromagnet in 82 of 96, made strong magnets' net moments 14% too large on average, and gave moments to 13 of 22 that have no magnetic order. Its competing phases and elements may have used any of our builds. Put on one zero, their energies agreed within 0.13 meV per atom in nine of ten, but about one magnetic run in fifty ended in another state."}, "notes": ["The moments are spins alone, and a site's is that within a sphere whose radius is about 0.4 of its atom's shortest bond.", "A label such as Ni1 counts that element's sites, in the structure's order.", "Moments that are too large can reverse the polarisation's sign, as they do in iron.", "In our tests r²SCAN made most magnetic metals' net moments too large, a few by over half. A weak moment can be several times too large, and even a large one may not be real."], "caution": "Some of these results are doubtful; see the notes after them.", "values": {"magnetic_order": "ferromagnetic", "kind_of_order_is_decided_in_this_method": true, "net_moment_μB_per_formula_unit": 11.68, "magnetisation_T": 1.04, "site_moments_μB": {"Fe": 3.19, "Ni1": 0.44, "Ni2": 0.82, "Ni3": 0.77, "Ni4": 0.63}, "spin_polarisation_at_fermi_level_percent": -45, "list_of_orders": [{"order": "parallel spins", "energy_meV_per_magnetic_atom": 0}, {"order": "spins opposed in none of the Fe–Fe pairs at 3.51 Å, none at 3.53 Å and all at 7.03 Å", "energy_meV_per_magnetic_atom": 14.1}, {"order": "spins opposed in all of the Fe–Fe pairs at 3.51 Å, none at 3.53 Å and none at 7.03 Å", "energy_meV_per_magnetic_atom": 48}, {"order": "spins opposed in none of the Fe–Fe pairs at 3.51 Å, 1/4 at 3.53 Å and none at 7.03 Å", "energy_meV_per_magnetic_atom": 54}]}, "structure": {"cell": {"a": 3.524, "c": 10.558}, "sites": [["Fe", "2g", 0, 0, 0.3335], ["Ni", "1c", 0.5, 0.5, 0], ["Ni", "2e", 0, 0.5, 0.5], ["Ni", "2h", 0.5, 0.5, 0.3344], ["Ni", "4i", 0, 0.5, 0.1701], ["Ga", "1a", 0, 0, 0]], "relaxed_in": "r²SCAN", "starting_structure": "a calculated one from the Alexandria database"}, "ground_state": {"method": "r²SCAN", "program": "dft", "energy_above_hull_meV_per_atom": 0}, "notes_on_the_results": {"notes": ["By their coarse meshes of k-points, the list's energies can be several meV off.", "The polarisation is averaged over about 0.1 eV, and is negative since it favours the minority spin.", "This is the lowest state found from 15 collinear starts. The list's distances and energies, per magnetic atom, are from rougher runs with fewer k-points, on the structure relaxed from parallel spins. With the two compared states relaxed and with the full k-points, the best other state lies 12.7 meV per magnetic atom higher. The list leaves out further states, from +65 up. The atoms that count as magnetic here are all of the Fe and 8/9 of the Ni."]}}